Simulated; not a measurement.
{"formula": "Sr2V0.467Ir0.533O4", "space_group": "I4/mmm", "property": "random alloy", "of": {"alloy": "Sr2V1-xIrxO4", "x": 0.533}, "method": {"name": "r²SCAN+U (U = 1 eV on V) on a special quasirandom cell of 105 atoms, at 0 K and without the entropy of mixing; the gap is HSE06's without spin–orbit coupling, from that cell's highest filled level to its lowest empty one", "program": "The DFT code, and icet 4.0 for the arrangement", "known_error": "In our tests on seven magnetic oxides of Ti or V, HSE06's gap was 0.9 to 2.2 eV wider than the measured one."}, "notes": ["Those differ slightly, which adds to the error of any difference between the runs, and can by itself fail a check.", "The gap is that of one small arrangement, whose outermost levels may lie on a few atoms, so it can differ in a larger cell.", "In our tests two codes' mixing energies differed by up to 1.3 meV per atom, which here would be 0.04 eV in the interaction parameter.", "HSE06 can hold up the moments of an open d shell, and open a false gap in a compound that is really a metal, or make a real gap far too wide.", "r²SCAN+U can choose the wrong magnetic order for an end member, or give one to a crystal that really has none.", "Spin–orbit coupling is left out, though it is strong on Ir, and can change or remove the moments, and with them the order and any gap.", "The cell has only 15 shared sites, so it is a rough stand-in for a random alloy.", "The distances are means over each shared site's 6 nearest atoms.", "The formation energy is relative to fcc Sr (ferromagnetic in r²SCAN, unlike the real metal; the moments lower that metal by about 8 meV per Sr atom), fcc Ir, V's fitted energy and O₂'s fitted energy."], "caution": "Some of these results are doubtful; see the notes after them.", "values": {"band_gap_eV": 0.64, "mixing_energy_meV_per_atom": -18.8, "interaction_parameter_eV_per_shared_site": -0.53, "formation_energy_eV_per_atom": -2.628, "net_spin_moment_μB_per_atom": 0.03, "mean_sizes_of_spin_moments_in_atomic_spheres_μB": {"Ir": 0.26, "V": 0.54}, "density_g_per_cm3": 6.44, "volume_Å3_per_atom": 13.47, "volume_above_vegards_law_percent": -1.0, "mean_nearest_neighbour_distances_Å": {"V–O": 1.92, "Ir–O": 2.0}}, "structure": {"cell": {"a": 3.848, "c": 12.739}, "sites": [["Sr", "4e", 0, 0, 0.3531], [{"V": 0.467, "Ir": 0.533}, "2a", 0, 0, 0], ["O", "4c", 0, 0.5, 0], ["O", "4e", 0, 0, 0.1601]], "relaxed_in": "r²SCAN+U", "starting_structure": "one between the relaxed Sr2VO4 and Sr2IrO4, both begun in the structure of Sr2VO4, which is a measured one from the Crystallography Open Database"}, "ground_state": {"method": "r²SCAN+U", "program": "dft", "energy_above_hull_meV_per_atom": 63}, "notes_on_the_results": {"notes": ["One of its two starts of the spins gave no result, and may have been far lower, so its energies are only upper limits.", "By a learned potential, Sr2IrO4 would distort in this structure and gain 24 meV per atom. Its energy and volume leave that out, while the alloy's cell was free to distort, so the mixing energy may be too low, and the departure from Vegard's law may be the distortion's.", "Among measured and predicted phases the hull is of Sr3V2O8 (R-3m), Sr4IrO6 (R-3c), Sr7Ir4O15 (P2_1) and Ir, and lies 82 meV per atom below the end members in this structure, from which the mixing energy is taken.", "The mixing energy takes the end members on the cell's own k-points, and would be −18.7 meV per atom with them on their usual meshes. In our tests on small cells of metals, the k-points left errors of up to 4 meV per atom in the mixing energy.", "The cell's spins were started in the ferromagnetic order that was found for Sr2IrO4, with its ions' orbitals filled as in the end members. Another cell, which was started in Sr2VO4's order, gave no result. No other start was tried, so a lower state may exist, and a real alloy's spins may be disordered. The mixing energy is taken from each end member's own lowest state, which for Sr2VO4 is antiferromagnetic.", "Of its spins, 4 of the 6 on Ir ended against the net moment, and 4 of the 6 on Ir had turned over.", "A U can give moments to a compound with one d electron that really has none, as it does the metal SrVO₃, and VO₂, whose ions really pair. An end member here has similarly small moments, so the alloy's values may share that doubt.", "The structure is the supercell's average, in Sr2VO4's symmetry, and the atoms lie up to 0.32 Å from its sites. A learned potential took the relaxation's first steps, and DFT finished it."]}, "run_times": {"this_property": ["r²SCAN+U single point, 20 runs: from 5 s (7 atoms, 100 k-points, spin-polarised) to 1.9 min (14 atoms, 256 k-points, spin-polarised) on 4 vCPUs, summing to 7.6 min.", "r²SCAN+U single point, 2 runs (14 atoms, spin-polarised): 7 s (144 k-points, light settings) and 68 s (600 k-points) on 16 vCPUs (AMD EPYC).", "r²SCAN+U single point (14 atoms, 50 k-points, spin-polarised): 3 s on one H100 GPU.", "r²SCAN+U single point (105 atoms, 80 k-points, spin-polarised): 24 min on 32 vCPUs (AMD EPYC).", "r²SCAN+U search for the lowest filling of the orbitals, 5 runs (spin-polarised, light settings): from 4 s to 21 min (both of those: 14 atoms, 3×3×3 k-mesh) on 4 vCPUs, summing to 27 min.", "r²SCAN+U relaxation, 2 runs (spin-polarised): 24 s (7 atoms, 243 k-points, 7 steps) and 77 s (14 atoms, 120 k-points, 16 steps) on 4 vCPUs (Intel Xeon).", "r²SCAN+U relaxation, 2 runs (14 atoms, spin-polarised): 4 s (120 k-points, 3 steps) and 4 s (200 k-points, 6 steps) on one H100 GPU.", "r²SCAN+U relaxation, 2 runs (14 atoms, spin-polarised): 17 s (200 k-points, 2 steps) and 40 s (120 k-points, 14 steps) on 16 vCPUs (AMD EPYC).", "r²SCAN+U relaxation (105 atoms, 36 k-points, spin-polarised, 7 steps): 14 min on 32 vCPUs (AMD EPYC).", "r²SCAN+U single point (14 atoms, 48 k-points, spin-polarised): 49 s on 4 vCPUs (Intel Xeon Platinum 8375C).", "r²SCAN+U single point with band energies, 3 runs (14 atoms, 200 k-points, spin-polarised): from 22 s (bands at 17 k-points) to 68 s (bands at 128 k-points) on 4 vCPUs (Intel Xeon), summing to 2.1 min.", "r²SCAN+U single point with band energies, 2 runs (105 atoms, 80 k-points, spin-polarised): 30 min (bands at 59 k-points) and 35 min (bands at 124 k-points) on 32 vCPUs (AMD EPYC).", "The learned potential PET-MAD, first guess at the structure, which DFT may not use (7 atoms): 14 s on 4 vCPUs (AMD EPYC).", "r²SCAN single point, 7 runs: from 7 s (7 atoms, 100 k-points, spin-polarised) to 22 s (7 atoms, 972 k-points, spin-polarised) on 4 vCPUs (AMD EPYC), summing to 86 s.", "r²SCAN single point, 4 runs (spin-polarised): from 8 s (14 atoms, 144 k-points, light settings) to 35 s (7 atoms, 1,200 k-points) on 16 vCPUs (AMD EPYC), summing to 72 s.", "r²SCAN relaxation, 3 runs (spin-polarised): from 10 s (7 atoms, 400 k-points, 5 steps) to 14 s (14 atoms, 486 k-points, 4 steps) on 16 vCPUs (AMD EPYC), summing to 37 s.", "r²SCAN single point with band energies (7 atoms, 972 k-points, bands at 210 k-points, spin-polarised): 13 s on 16 vCPUs (AMD EPYC).", "The learned potential PET-OMat, relaxations of the shaken end members, with the choice of their supercell, 2 runs: 1.9 min (105 atoms) and 2.0 min (112 atoms) on 4 vCPUs (AMD EPYC).", "icet and the learned potential PET-OMat, search for a special quasirandom structure, and its relaxation to start DFT from, 2 runs: 66 s (105 atoms) and 1.8 min (112 atoms) on 4 vCPUs (AMD EPYC).", "r²SCAN+U relaxation, with its SCF unconverged, 2 runs (112 atoms, 48 k-points, spin-polarised): 1.7 to 2.6 h each on 32 vCPUs (Intel Xeon).", "r²SCAN+U relaxation, out of memory (112 atoms, 48 k-points, spin-polarised): 39 s on 32 vCPUs (AMD EPYC).", "r²SCAN+U relaxation, unconverged (105 atoms, 36 k-points, spin-polarised, 7 steps): 50 min on 16 vCPUs (AMD EPYC).", "HSE06 single point with band energies, 2 runs (105 atoms, 8 k-points, bands at 3 k-points, spin-polarised): 5.9 to 13 h each on 32 vCPUs (AMD EPYC).", "PBEsol+U single point, 2 runs (105 atoms, 4 k-points, spin-polarised): 4.2 to 6.1 min each on 16 vCPUs (AMD EPYC).", "PBEsol+U search for the lowest filling of the orbitals (105 atoms, 4 k-points, spin-polarised, light settings): 15 min on 16 vCPUs (AMD EPYC).", "PBEsol+U single point, 5 runs (105 atoms, 4 k-points, spin-polarised): 50 to 67 s each on 16 vCPUs (AMD EPYC), summing to 5.1 min.", "Together these used 807 vCPU-hours and 11 s of an H100.", "Its runs, timed or not, include those on its pure end members."]}}